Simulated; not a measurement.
{"formula": "HfCoSb", "space_group": "F-43m", "property": "point defect", "of": {"defect": "interstitial H"}, "method": {"name": "DD-RSH-CAM supercell at one k-point, with the atoms held where r²SCAN left them after a search in PBEsol, and corrected for its size", "program": "VASP 6.6.1, with our DFT code for the band gap and the permittivities, and pydefect 0.10.1 for the correction", "known_error": "Hydrogen's levels were 0.13 eV from measured ones on average in eight semiconductors."}, "notes": ["Charges from +1 to −1 were calculated, in a supercell of 48 atoms whose images lie 10.4 Å apart. There, at one mean-value k-point, away from Γ, VASP relaxed ten defect structures with PBEsol, and then, with r²SCAN, the best at each charge that the defect held. A relaxation stops, often at its first step in the second functional, once it is predicted to gain under 4 meV more in the first or 8 meV in the second, and that gain is counted. One that runs out of steps may have up to 50 meV left. The size correction (after Kumagai and Oba) uses a static permittivity of 24.", "This method can miss carriers that trap themselves on low-spin Co in its oxides, so it may miss one on Co here, and a shallow level may in truth be deep.", "Only its likeliest places were calculated, so a lower one may have been missed. Only the nearest neighbours are listed, so longer bonds may be left out.", "The remaining notes are on the crystal's structure and ground state.", "The gap in r²SCAN is typically 20 to 30% too narrow, by our tests."], "caution": "Some of these results are doubtful; see the notes after them.", "structure": {"cell": {"a": 6.028}, "sites": [["Hf", "4a", 0, 0, 0], ["Co", "4c", 0.25, 0.25, 0.25], ["Sb", "4b", 0.5, 0.5, 0.5]], "relaxed_in": "r²SCAN", "starting_structure": "a calculated one from the Open Quantum Materials Database"}, "values": {"host_band_gap_eV": 1.23, "stable_charges": null, "transition_levels": [{"charges": "+1/0", "above_valence_band_eV": null, "below_conduction_band_eV": null}]}, "ground_state": {"method": "r²SCAN", "program": "our DFT code", "energy_above_hull_meV_per_atom": 0, "magnetic_order": "none"}, "notes_on_the_results": {"notes": ["VASP then ran DD-RSH-CAM on two of the defect's structures and on the perfect cell, with the atoms held. Those are the states that were stable in r²SCAN or might become so, and the hybrid hasn't tested any other charge. The valence-band top is the perfect cell's highest level, moved by r²SCAN's step from its k-point to the true top, and the gap of 1.2 eV is DD-RSH-CAM's by our DFT code. These values leave out spin–orbit coupling, which narrows the ground state's gap by 0.03 eV. DD-RSH-CAM's share of exact exchange falls from 100% at short range to 6% at long range, which is the inverse of the crystal's electronic permittivity, and is half way between at 0.3 Å. Where a band edge is made of d levels whose shell isn't full, DD-RSH-CAM's gap can be far too wide: by 1 to 3 eV in the monoxides from MnO to NiO (Liu et al., 2020, J. Phys.: Condens. Matter 32, 015502). In our tests it is 0.7 eV too wide in TiO₂, whose shell is empty, and in LiCoO₂, whose cobalt has no moment, it is 6.5 eV where HSE06 gives 4.2.", "In a hybrid, at least one of this crystal's defects came out stable throughout the gap with its spin spread over many atoms. So the host's own atoms probably take moments in any cell that has spin, which then lies far too low beside those that were run without it. No charge or level here is settled.", "As the Fermi level rises through the gap, the defect's charge seems to go from +1 to 0. (+1/0) came out shallow: no deeper state of its electron was found, and a hydrogen-like model with a calculated band mass of 1.5 free-electron masses binds it by roughly 0.034 eV. No negative state was found to be stable in the gap (though the crossing (+1/−1) lies only 0.06 eV inside the conduction band).", "Counting from the valence-band top, the study from r²SCAN's energies, in HSE06's gap of 1.5 eV, has (+1/−1) at 1.20 eV. That puts (+1/−1) 0.28 eV below HSE06's conduction-band bottom.", "At a charge of +1, it has 1 Co at 1.47 Å."]}, "run_times": {"this_property": ["Our DFT code, r²SCAN DFPT permittivity and Born charges with their ground state (3 atoms, 7×7×7 k-mesh, further k-points of its own for the field's response): 12 s on 4 vCPUs (AMD EPYC).", "Our DFT code, RPA@r²SCAN dielectric matrix at one q-point with its ground state (3 atoms, 2×2×2 k-mesh, 492 empty bands, 150 eV screening cutoff): 2 s on 4 vCPUs (AMD EPYC).", "Our DFT code, DD-RSH-CAM single point (3 atoms, 7×7×7 k-mesh): 23 s on 16 vCPUs (Intel Xeon).", "Our DFT code, DD-RSH-CAM's screened stand-in single point with band energies (3 atoms, 7×7×7 k-mesh, bands at 4 k-points): 34 s on 16 vCPUs (Intel Xeon).", "Our DFT code, r²SCAN single point (3 atoms, 6×6×6 k-mesh): 4 s on 4 vCPUs (Intel Xeon).", "Our DFT code, HSE06 single point with band energies (3 atoms, 7×7×7 k-mesh, bands at 4 k-points): 31 s on 16 vCPUs (Intel Xeon).", "Our DFT code, r²SCAN single point with band energies (3 atoms, 7×7×7 k-mesh, bands at 4 k-points): 3 s on 4 vCPUs (Intel Xeon).", "Our DFT code, r²SCAN DFPT Γ-point phonons, permittivity and Born charges with their ground state (3 atoms, 7×7×7 k-mesh, further k-points of its own for the field's response): 13 s on 4 vCPUs (AMD EPYC).", "pydefect, finite-size charge corrections, 12 runs: 1 to 3 s each on 4 vCPUs, summing to 23 s.", "Its runs, timed or not, include those on the perfect crystal, and the semilocal search for the defect's structures."]}}